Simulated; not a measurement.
{"formula": "TeSO4", "space_group": "Ima2", "property": "band gap under pressure", "method": {"name": "r²SCAN, from cells of slightly less and more volume with the shape and atoms relaxed, at 0 K", "program": "dft", "known_error": "In our tests of r²SCAN on nine mostly stiff crystals without moments, the gap's dE/d ln V was on average 1.0 eV from the measured one and its dE/dP 7 meV per GPa, though a soft crystal's error per GPa can be many times that."}, "notes": ["The slopes leave out spin–orbit coupling, which can change them.", "The remaining notes are on the crystal's structure and ground state.", "The gap in r²SCAN is typically 20 to 30% too narrow, by our tests.", "With spin–orbit coupling a gap in r²SCAN is usually too narrow, so it needn't be nearer the real one than the gap without."], "caution": "Some of these results are doubtful; see the notes after them.", "values": {"gap_slope_with_pressure_meV_per_GPa": 0.9, "gap_slope_with_log_volume_eV": -0.03, "least_direct_gap_slope_with_log_volume_eV": 0.05, "hydrostatic_bulk_modulus_GPa": 29.4}, "structure": {"cell": {"a": 6.582, "b": 12.259, "c": 4.478}, "sites": [["Te", "4b", 0.25, 0.1373, 0], ["S", "4b", 0.25, 0.6253, 0.2722], ["O", "4b", 0.25, 0.2012, 0.6138], ["O", "4b", 0.25, 0.5056, 0.1798], ["O", "8c", 0.072, 0.636, 0.5011]], "relaxed_in": "r²SCAN", "starting_structure": "a guess, made by putting other elements into another crystal's structure, and relaxing or resizing it with learned potentials"}, "ground_state": {"method": "r²SCAN", "program": "dft", "energy_above_hull_meV_per_atom": 92, "band_gap_eV": 3.52, "band_gap_with_spin_orbit_eV": 3.32, "magnetic_order": "none"}, "notes_on_the_results": {"notes": ["With 2% less and more volume (steps of 0.02 in ln V), and the shape and atoms relaxed, the pressure changes by +0.63 and −0.55 GPa, which is a bulk modulus of 29.4 GPa. Each 1% of volume changes a by 0.08%, b by 0.32% and c by 0.60%.", "The r²SCAN gap changes by +1 meV when squeezed and by 0 meV when stretched, so dE/d ln V is −0.03 eV and dE/dP is 0.9 meV per GPa.", "The least direct gap changes by −1 meV when squeezed and by +1 meV when stretched, so its dE/d ln V is 0.05 eV and its dE/dP is −1.8 meV per GPa.", "Its elastic constants didn't settle whether the structure is mechanically stable, and these results are for it with its symmetry kept.", "A slope of under 1 eV in the volume is within the method's error, so even its sign is unsure."]}, "run_times": {"this_property": ["r²SCAN relaxation in a fixed cell, 6 runs (12 atoms, 240 k-points): from 8 s (2 steps) to 27 s (7 steps) on 16 vCPUs (AMD EPYC), summing to 92 s.", "r²SCAN single point with band energies, 3 runs (12 atoms, 48 k-points, bands at 49 k-points): 15 to 17 s each on 4 vCPUs (AMD EPYC), summing to 47 s.", "Together these used 28 vCPU-minutes."]}}